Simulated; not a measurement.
{"series": "Planar faults in CoAl (CsCl type)", "what_changes": "the fault", "about": "These values are gathered from the members' own records, and the series may have further members that aren't given here. A pair of members is compared in the methods that have both. The methods disagree on it if two put it in opposite orders, each by more than any stated margin, and it's otherwise too close to tell if one is within that margin. Signs are counted likewise. A percentage is null where the mean size is within the margin. Agreement between methods doesn't show that they're right.", "quantities": [{"quantity": "the specific resistance at 300 K, in fΩ m²", "methods_and_checks": ["A resistance is from the Landauer transmission, and leaves out the perfect crystals' ballistic one. We found no usable measurement of the resistance of a boundary or fault in such a compound. On elemental metals' clean boundaries this method missed its lab check, as in earlier studies, since real polycrystals resisted up to several times as much. These energies haven't been compared with measurements."], "members": [{"member": "Al-rich antiphase boundary on (1 0 0), with the vector 1/2[1 -1 1]"}, {"member": "Al-rich antiphase boundary on (1 1 1), with the vector 1/2[1 -1 1]"}, {"member": "Co-rich antiphase boundary on (1 0 0), with the vector 1/2[1 -1 1]"}, {"member": "Co-rich antiphase boundary on (1 1 1), with the vector 1/2[1 -1 1]"}, {"member": "Co-rich antiphase boundary on (2 1 0), with the vector 1/2[1 -1 1]"}, {"member": "a fault with a vector of about [0.36 -0.38 0.43], which began as the antiphase boundary on (2 3 1), with the vector 1/2[1 -1 1]"}, {"member": "a fault with a vector of about [0.4 -0.4 0.4], which began as the antiphase boundary on (1 2 1), with the vector 1/2[1 -1 1]"}, {"member": "a fault with a vector of about [0.64 -0.64 0.5], which began as the antiphase boundary on (1 1 0), with the vector 1/2[1 -1 1]"}, {"member": "a fault with a vector of about [0.65 -0.8 0.5], which began as the Al-rich antiphase boundary on (2 1 0), with the vector 1/2[1 -1 1]"}, {"member": "antiphase boundary on (3 1 0), with the vector 1/2[1 -1 1]"}]}, {"quantity": "the energy, in J/m²", "methods_and_checks": ["A resistance is from the Landauer transmission, and leaves out the perfect crystals' ballistic one. We found no usable measurement of the resistance of a boundary or fault in such a compound. On elemental metals' clean boundaries this method missed its lab check, as in earlier studies, since real polycrystals resisted up to several times as much. These energies haven't been compared with measurements."], "members": [{"member": "a fault with a vector of about [0.36 -0.38 0.43], which began as the antiphase boundary on (2 3 1), with the vector 1/2[1 -1 1]"}, {"member": "a fault with a vector of about [0.4 -0.4 0.4], which began as the antiphase boundary on (1 2 1), with the vector 1/2[1 -1 1]"}, {"member": "a fault with a vector of about [0.64 -0.64 0.5], which began as the antiphase boundary on (1 1 0), with the vector 1/2[1 -1 1]"}, {"member": "antiphase boundary on (3 1 0), with the vector 1/2[1 -1 1]"}]}]}